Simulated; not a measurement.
{"formula": "AgTa4Se6S2", "space_group": "C2/m", "property": "relaxed structure and formation energy", "method": {"name": "r²SCAN+rVV10", "program": "dft", "known_error": "On layered crystals in our tests, it missed measured formation enthalpies by 0.08 eV per atom and volumes by 1.9% on average. Its competing phases and elements may have used any of our builds. Put on one zero, their energies agreed within 0.13 meV per atom in nine of ten, but about one magnetic run in fifty ended in another state."}, "notes": ["A learned potential took the relaxation's first steps, and DFT finished it. No distortion of lower symmetry was looked for, except any that an order of spins or orbitals brings, so the crystal may be unstable against one.", "The values with spin–orbit coupling rest on a further run, with no atom moved. All the others leave it out.", "The hull is built from a list of measured and predicted phases of these elements, in the same method. Most of those were relaxed by a learned potential and then loosely by DFT, which in a few left the potential's cell as it was.", "In our tests the cohesive energies of 22 transition metals missed by 0.4 eV per atom on average, and a compound carries its elements' errors in proportion.", "The states at the Fermi level are averaged over about 0.1 eV.", "A label such as Ta1 counts that element's sites, in the structure's order.", "The formation energy is relative to fcc Ag, bcc Ta, trigonal Se and orthorhombic S₈.", "Our list of phases has no other structure of this formula, so none was compared."], "values": {"formation_energy_eV_per_atom": -0.911, "energy_above_hull_meV_per_atom": 21, "cohesive_energy_eV_per_atom": 5.44, "band_gap_eV": 0.0, "states_at_fermi_level_per_eV_per_atom": 0.34, "unenhanced_sommerfeld_coefficient_mJ_per_K2_per_mol_of_atoms": 0.81, "density_g_per_cm3": 8.32, "volume_Å3_per_atom": 21.03, "magnetic_order": "none", "formation_energy_with_spin_orbit_eV_per_atom": -0.907, "band_gap_with_spin_orbit_eV": 0.0, "states_at_fermi_level_with_spin_orbit_per_eV_per_atom": 0.34, "dimensions_of_bonding": 2, "is_polar": false, "nearest_neighbours_Å": {"Ta–S": 2.43, "Ta–Se": 2.6, "Ag–Se": 2.77}, "neighbours": {"Ag": "6 Se (2 at 2.77 and 4 at 2.81 Å) and 2 Ag at 3.44 Å [AgSe₆ octahedron, angles 76 to 104°]", "Ta1": "1 S at 2.43 Å, 5 Se (2 at 2.60, 1 at 2.61 and 2 at 2.63 Å) and 4 Ta (2 at 3.25 and 2 at 3.44 Å) [TaSSe₅ trigonal prism]", "Ta2": "2 S at 2.45 Å, 4 Se (2 at 2.60 and 2 at 2.62 Å) and 4 Ta (2 at 3.25 and 2 at 3.44 Å) [TaS₂Se₄ trigonal prism]", "Se1": "3 Ta (2 at 2.60 and 1 at 2.61 Å) and 1 Ag at 2.77 Å", "Se2": "3 Ta (2 at 2.60 and 1 at 2.62 Å)", "Se3": "3 Ta (1 at 2.62 and 2 at 2.63 Å) and 2 Ag at 2.81 Å", "S": "3 Ta (1 at 2.43 and 2 at 2.45 Å)"}, "shortest_distances_of_other_pairs_Å": {"Ag–Ta": 3.6}, "lowest_mixture_of_other_formulas": [{"formula": "TaSe2", "space_group": "P6_3/mmc", "share_of_atoms": 0.692, "formation_energy_eV_per_atom": -0.938, "structure_is_from": "the Materials Project"}, {"formula": "AgTa4S8", "space_group": "P6_3/mmc", "share_of_atoms": 0.25, "formation_energy_eV_per_atom": -1.131, "structure_is_by_analogy": true}, {"formula": "Ag", "share_of_atoms": 0.058}], "energy_above_that_mixture_meV_per_atom": 21}, "structure": {"cell": {"a": 27.243, "b": 3.444, "c": 5.969, "beta": 102.45}, "sites": [["Ag", "2a", 0, 0, 0], ["Ta", "4i", 0.1352, 0, 0.1591], ["Ta", "4i", 0.3649, 0, 0.3793], ["Se", "4i", 0.069, 0, 0.4164], ["Se", "4i", 0.3051, 0, 0.9716], ["Se", "4i", 0.4255, 0, 0.0932], ["S", "4i", 0.1922, 0, 0.5323]], "relaxed_in": "r²SCAN+rVV10", "before_relaxation": {"source": "a calculated one, made by putting other elements into a structure from the Materials Project or the Crystallography Open Database and relaxing it with the learned potential PET-OMat", "space_group": "C2/m", "cell": {"a": 28.652, "b": 3.45, "c": 5.997, "beta": 101.86}, "sites": [["Ag", "2a", 0, 0, 0], ["Ta", "4i", 0.1325, 0, 0.1524], ["Ta", "4i", 0.3683, 0, 0.3816], ["Se", "4i", 0.069, 0, 0.4113], ["Se", "4i", 0.3096, 0, 0.9762], ["Se", "4i", 0.4263, 0, 0.0925], ["S", "4i", 0.1862, 0, 0.5257]]}}, "notes_on_the_results": {"notes": ["Through its 6 Se, Ag shares faces with 2 Ta, edges with 2 Ag, and corners with 12 Ta. Through its 5 Se and 1 S, Ta1 shares a face with 1 Ag, edges with 6 Ta, and corners with 2 Ag. Through its 4 Se and 2 S, Ta2 shares edges with 6 Ta, and corners with 4 Ag.", "The strongest bonds, judged by their lengths, form layers, and the shortest contact between those is Se–Se at 3.54 Å.", "No lower state came from starting with parallel or opposed spins. The first, coarse run had moments, which died in the relaxation."]}, "run_times": {"relaxation_and_ground_state": ["The learned potential PET-MAD, first guess at the structure, which DFT may not use (13 atoms): 13 s on 4 vCPUs (AMD EPYC).", "r²SCAN+rVV10 single point, 11 runs: from 20 s (13 atoms, 49 k-points, spin-polarised) to 2.8 min (13 atoms, 120 k-points, spin-polarised, light settings) on 4 vCPUs, summing to 11 min.", "r²SCAN+rVV10 relaxation, 2 runs (13 atoms): 5 s (405 k-points, 4 steps) and 7 s (144 k-points, spin-polarised, 9 steps) on one H100 GPU.", "r²SCAN+rVV10 relaxation (13 atoms, 144 k-points, spin-polarised, 9 steps): 50 s on 16 vCPUs (Intel Xeon).", "r²SCAN+rVV10 single point with band energies (13 atoms, 192 k-points, bands at 222 k-points): 85 s on 4 vCPUs (Intel Xeon).", "r²SCAN+rVV10 single point with density of states (13 atoms, 100 k-points, 800-point k-mesh for the density of states): 27 s on 4 vCPUs (AMD EPYC 9R45).", "r²SCAN+rVV10+SOC single point with density of states (13 atoms, 100 k-points, 800-point k-mesh for the density of states): 69 s on 16 vCPUs (AMD EPYC).", "Together these used 86 vCPU-minutes and 12 s of an H100."]}}